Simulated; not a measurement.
{"formula": "Zr2Sb", "space_group": "Pnma", "property": "relaxed structure and formation energy", "method": {"name": "r²SCAN", "program": "dft", "known_error": "On compounds other than oxides and halides in our tests, it missed measured formation enthalpies by 0.06 eV per atom and volumes by 1.6% on average. Its competing phases and elements may have used any of our builds. Put on one zero, their energies agreed within 0.13 meV per atom in nine of ten, but about one magnetic run in fifty ended in another state."}, "notes": ["A learned potential took the relaxation's first steps, and DFT finished it. No distortion of lower symmetry was looked for, except any that an order of spins or orbitals brings, so the crystal may be unstable against one.", "The values with spin–orbit coupling rest on a further run, with no atom moved. All the others leave it out.", "The hull is built from a list of measured and predicted phases of these elements, in the same method. Most of those were relaxed by a learned potential and then loosely by DFT, which in a few left the potential's cell as it was.", "In our tests the cohesive energies of 22 transition metals missed by 0.4 eV per atom on average, and a compound carries its elements' errors in proportion.", "The states at the Fermi level are averaged over about 0.1 eV.", "A label such as Zr1 counts that element's sites, in the structure's order.", "The formation energy is relative to ω-Zr (lower in r²SCAN than its usual form) and rhombohedral Sb."], "structure": {"cell": {"a": 7.466, "b": 3.921, "c": 9.325}, "sites": [["Zr", "4c", 0.0565, 0.25, 0.1711], ["Zr", "4c", 0.1319, 0.25, 0.5641], ["Sb", "4c", 0.2393, 0.25, 0.8637]], "relaxed_in": "r²SCAN", "before_relaxation": {"source": "a calculated one from the Alexandria database", "space_group": "Pnma", "cell": {"a": 7.475, "b": 3.927, "c": 9.35}, "sites": [["Zr", "4c", 0.0569, 0.25, 0.1715], ["Zr", "4c", 0.132, 0.25, 0.5646], ["Sb", "4c", 0.2388, 0.25, 0.8642]]}}, "values": {"formation_energy_eV_per_atom": -0.739, "energy_above_hull_meV_per_atom": 6, "cohesive_energy_eV_per_atom": 5.38, "band_gap_eV": 0.0, "states_at_fermi_level_per_eV_per_atom": 0.73, "unenhanced_sommerfeld_coefficient_mJ_per_K2_per_mol_of_atoms": 1.71, "density_g_per_cm3": 7.4, "volume_Å3_per_atom": 22.75, "magnetic_order": "none", "formation_energy_with_spin_orbit_eV_per_atom": -0.739, "band_gap_with_spin_orbit_eV": 0.0, "states_at_fermi_level_with_spin_orbit_per_eV_per_atom": 0.72, "dimensions_of_bonding": 3, "is_polar": false, "nearest_neighbours_Å": {"Zr–Sb": 2.87}, "neighbours": {"Zr1": "5 Sb (2 at 2.97, 2 at 3.07 and 1 at 3.17 Å) and 5 Zr (2 at 3.20, 2 at 3.45 and 1 at 3.71 Å)", "Zr2": "4 Sb (2 at 2.87, 1 at 2.91 and 1 at 3.01 Å) and 7 Zr at 3.03 to 3.71 Å", "Sb": "9 Zr at 2.87 to 3.17 Å"}, "shortest_distances_of_other_pairs_Å": {"Sb–Sb": 3.92}, "lowest_mixture_of_other_formulas": [{"formula": "Zr7Sb4", "space_group": "C2/m", "share_of_atoms": 0.733, "formation_energy_eV_per_atom": -0.77, "structure_is_by_analogy": true}, {"formula": "Zr3Sb", "space_group": "I-4", "share_of_atoms": 0.267, "formation_energy_eV_per_atom": -0.577, "structure_is_from": "the Materials Project"}], "energy_above_that_mixture_meV_per_atom": -21}, "notes_on_the_results": {"notes": ["The crystal lies 6 meV per atom above another structure of this formula, one from the Materials Project in space group I4/mmm. That structure has a formation energy of −0.745 eV per atom and 22.7 Å³ per atom, and is listed with 6 atoms in its primitive cell. On its own mesh of k-points, that structure's gap is zero in r²SCAN. The Materials Project or the COD lists a sample in that space group.", "No lower state came from starting with parallel or opposed spins."]}, "run_times": {"relaxation_and_ground_state": ["The learned potential PET-MAD, first guess at the structure, which DFT may not use (12 atoms): 12 s on 4 vCPUs (AMD EPYC).", "r²SCAN single point, 8 runs (12 atoms): from 12 s (120 k-points, light settings) to 50 s (120 k-points, spin-polarised, light settings) on 4 vCPUs (Intel Xeon), summing to 4.2 min.", "r²SCAN single point, 4 runs: from 7 s (12 atoms, 320 k-points) to 42 s (24 atoms, 64 k-points, spin-polarised, light settings) on 16 vCPUs, summing to 84 s.", "r²SCAN relaxation (12 atoms, 144 k-points, 5 steps): 7 s on 16 vCPUs (AMD EPYC).", "r²SCAN single point with band energies (12 atoms, 168 k-points, bands at 158 k-points): 9 s on 16 vCPUs (AMD EPYC).", "r²SCAN single point with density of states (12 atoms, 72 k-points, 576-point k-mesh for the density of states): 22 s on 16 vCPUs (Intel Xeon).", "r²SCAN+SOC single point with density of states (12 atoms, 72 k-points, 576-point k-mesh for the density of states): 65 s on 16 vCPUs (Intel Xeon).", "Together these used 68 vCPU-minutes."]}}